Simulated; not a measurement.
{"formula": "Cu14AuZn", "space_group": "Amm2", "property": "Mössbauer parameters", "of": {"nucleus": "197Au"}, "method": {"name": "r²SCAN", "program": "dft", "known_error": "Those of linear gold(I) were 11 to 38% too small, and those of square-planar gold(III) up to 1.9 mm/s off, most of all where the measured one is near zero."}, "notes": ["Spin–orbit coupling is left out, which can move the gradients at and beside Au. In our tests it moved some heavy elements' by next to nothing, and Bi's in Bi₂Se₃ by over half.", "The line was fitted to shifts from −1.47 to +2.45 mm/s, so one outside that range may be further off."], "values": {"sites": {"Au": {"isomer_shift_mm_per_s": null, "quadrupole_splitting_mm_per_s": -0.61, "Vzz_1e21_V_per_m2": -5.58, "asymmetry": 0.44, "Vzz_axis": "along c"}}}, "structure": {"cell": {"a": 8.403, "b": 5.144, "c": 8.889}, "sites": [["Cu", "2a", 0, 0, 0], ["Cu", "2a", 0, 0, 0.4989], ["Cu", "4c", 0.2421, 0, 0.6633], ["Cu", "4c", 0.2474, 0, 0.1651], ["Cu", "4d", 0, 0.2483, 0.2486], ["Cu", "4e", 0.5, 0.2499, 0.583], ["Cu", "8f", 0.2414, 0.2469, 0.4174], ["Au", "2b", 0.5, 0, 0.8332], ["Zn", "2b", 0.5, 0, 0.3334]], "relaxed_in": "r²SCAN", "starting_structure": "a calculated one from the Alexandria database"}, "ground_state": {"method": "r²SCAN", "program": "dft", "energy_above_hull_meV_per_atom": 20, "magnetic_order": "none"}, "notes_on_the_results": {"notes": ["The parameters are for atoms at rest. Velocities are for the γ ray of 77.3 keV. The splitting has the sign of eQVzz, for the ground level's tabulated quadrupole moment Q of +547 mb (Stone, IAEA, INDC(NDS)-0833, 2021).", "At Au the isomer shift comes out as +2.96 mm/s.", "At Au, a coarser mesh of k-points changes the quadrupole splitting by 0.09 mm/s.", "By Löwdin's projections in the DFT code, Au's d orbitals hold 9.73 electrons, and dxy + dx²−y² − (dxz + dyz)/2 − dz² is +0.01, with z along the axis of Vzz. These counts move charge from anions to cations, so they compare only between sites with like neighbours, and to about 0.03 electron. A positive imbalance makes Vzz more positive, but uneven p orbitals, which aren't counted, often outweigh it.", "The isomer shift is against a source in Pt, from the density at the nucleus by a straight line that is fitted to the measured shifts of 12 sites. It misses those by nearly a fifth of their range, so the shift isn't given as a value."]}, "run_times": {"this_property": ["r²SCAN single point with electric field gradients (16 atoms, 1,080 k-points): 3.7 min on 4 vCPUs (Intel Xeon).", "r²SCAN single point with electric field gradients on a coarser k-mesh as a check (16 atoms, 500 k-points): 2.8 min on 4 vCPUs (Intel Xeon).", "r²SCAN single point (16 atoms, 1,080 k-points): 3.1 min on 16 vCPUs (Intel Xeon).", "Together these used 76 vCPU-minutes."]}}